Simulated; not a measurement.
{"formula": "Ca2Ir2In3Ga", "space_group": "Cm", "property": "orbital make-up of the electronic states", "method": {"name": "r²SCAN, with Löwdin's projections of the states", "program": "our DFT code", "known_error": "In our tests on 61 crystals, our DFT code and VASP agreed within 0.05 eV on a centre and 1 point on a share nine times in ten, but another choice of orbitals often changes a share by 10 to 60% of itself, and typically moves a centre by 0.1 eV, or by 0.3 for an early metal's d and 0.7 for a metal's p."}, "notes": ["Our DFT code projects the states on free atoms' orbitals, made orthogonal by Löwdin's method, and our own script averages over energy, so counts and shares are approximate.", "A shell's centre is the mean energy of the middle 80% of its filled states, over all its element's atoms, and its marks are the means around their 10% and 90% points. Its count includes its share of the bonds, so a formally empty shell has one too.", "Energies are from the Fermi level, and states are counted down to −12 eV, or −17 for In 5s, In 5p, Ga 4s and Ga 4p. A shell may have gaps between its marks, so its centre is a mean and needn't be a level. Weight in a distant band can pull a mark far out, and the centre too.", "Densities of states are of both spins, and are converged to about 5%, except beside narrow peaks and in dips. Those at the Fermi level are averaged over about 0.1 eV, so beside a steep edge they take in its tail.", "The rest of the states lies in shells that aren't named, such as most elements' outer s, or in no orbital, as between the atoms. Most metals' empty p shells aren't projected on, so their neighbours' counts and shares take in part of that weight.", "The empty d shell of Ca is projected on for the shares, and not for the counts.", "The d shell of Ca is wide enough to take in part of the neighbours' states, so its weight at the Fermi level can be too high.", "These states are calculated without spin–orbit coupling, which would split In 5p and Ir 5d."], "values": {"filled_shells": {"Ir 5d": {"electrons_per_atom": 8.3, "centre_eV": -2.29, "lower_mark_eV": -3.9, "upper_mark_eV": -1.0}, "In 5s": {"electrons_per_atom": 1.2, "centre_eV": -5.75, "lower_mark_eV": -8.4, "upper_mark_eV": -1.7}, "In 5p": {"electrons_per_atom": 2.3, "centre_eV": -2.97, "lower_mark_eV": -6.8, "upper_mark_eV": -0.5}, "Ga 4s": {"electrons_per_atom": 1.3, "centre_eV": -6.45, "lower_mark_eV": -8.7, "upper_mark_eV": -2.2}, "Ga 4p": {"electrons_per_atom": 2.3, "centre_eV": -3.02, "lower_mark_eV": -6.5, "upper_mark_eV": -0.5}}, "states_at_the_fermi_level_per_eV_per_atom": 0.5, "mean_states_per_eV_per_atom_in_ranges_from_the_fermi_level": {"−1.5 to 0 eV": 0.53, "−0.3 to 0 eV": 0.47, "0 to 0.3 eV": 0.48, "0 to 1.5 eV": 0.39}, "shares_at_the_fermi_level_percent": {"In 5p": 35, "Ir 5d": 24, "Ca 3d": 15, "Ga 4p": 11, "In 5s": 5, "Ga 4s": 1, "the rest": 8}, "states_at_the_fermi_level_per_eV_per_atom_of_its_element": {"Ca 3d": 0.3, "Ir 5d": 0.49, "In 5s": 0.061, "In 5p": 0.47, "Ga 4s": 0.055, "Ga 4p": 0.45}}, "structure": {"cell": {"a": 10.512, "b": 4.213, "c": 7.792, "beta": 90.77}, "sites": [["Ca", "2a", 0, 0, 0], ["Ca", "2a", 0.1322, 0, 0.5246], ["Ir", "2a", 0.2765, 0, 0.9885], ["Ir", "2a", 0.8431, 0, 0.5125], ["In", "2a", 0.4135, 0, 0.3022], ["In", "2a", 0.4241, 0, 0.7039], ["In", "2a", 0.708, 0, 0.2029], ["Ga", "2a", 0.7273, 0, 0.8094]], "relaxed_in": "r²SCAN", "starting_structure": "a calculated one from the Open Quantum Materials Database"}, "ground_state": {"method": "r²SCAN", "program": "our DFT code", "energy_above_hull_meV_per_atom": 28, "magnetic_order": "none"}, "notes_on_the_results": {"notes": ["Within 1.5 eV of the Fermi level the density of states, per eV and atom and averaged over about 0.1 eV, is highest (0.60) at −0.90 eV. Within 1.5 eV of the Fermi level it is lowest (0.23) at the upper end of that range."]}, "run_times": {"this_property": ["Our DFT code, r²SCAN single point with density of states, 2 runs (8 atoms, 405 k-points, 2,601-point k-mesh for the density of states): 69 to 76 s each on 16 vCPUs (AMD EPYC).", "Of these, the runs added for the analysis of the shells (methods run: r²SCAN) used 20 vCPU-minutes.", "Of these, the runs added for the analysis of the Fermi level (methods run: r²SCAN) used 18 vCPU-minutes.", "A calculation may also rest on runs that weren't added for it."]}}